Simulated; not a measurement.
{"material": "amorphous Si₀.₉Ga₀.₁O₁.₆₇N₀.₁₉ on monolayer MoTe₂", "family": "amorphous insulators on monolayer channels", "design": {"channel": "MoTe2", "host": "Si", "guest": "Ga", "share": 0.1, "nitrogen": 0.1}, "what": "one periodic stack of amorphous Si₀.₉Ga₀.₁O₁.₆₇N₀.₁₉ and monolayer MoTe₂, with two interfaces", "formula": "Ga6Mo12H8N12O97Si51Te24", "method": "A stack is periodic, with one perfect trigonal prismatic sheet of 12 formula units between the two faces of a film of the insulator. The film was melted and quenched alone by the learned potential PET-MAD, with every mass set to 25 u, and four hydrogens on each face, which extra anions balance (two H₂O in an oxide). Restraints kept it within 21 Å, the anions apart, and each hydrogen on an anion near its face. That potential, with D3's dispersion, laid the sheet on the film and set the stack's height. Then r²SCAN+rVV10 relaxed its atoms for up to about eight steps at Γ, and r²SCAN at one other k-point lined up the sheet and the film's middle by the potentials at their atoms. The insulator's edges are medians over 6 cells of the glass alone, which PET-MAD quenched and r²SCAN relaxed. They are from PBE0 with 1/ε∞ of exact exchange, in one snapshot of PET-MAD's zero-point and 300 K vibrations. The sheet is cut from the 2H crystal, as r²SCAN+rVV10 relaxes that. Its edges are the free sheet's in HSE06, each moved as spin–orbit coupling moves r²SCAN's. The code is our DFT code, but for the crystal, the spin–orbit shifts and the glass's ε∞, which are VASP's.", "check_against_measurements": {"summary": "This method failed its check, against 20 barriers for holes by photoemission on MoS₂ and WS₂ of one or more layers. A change of insulator was 1.31 eV off (root mean square), where 0.5 was allowed and predicting no change gives 1.28. The values were 1.0 eV off, and the worst, one each of TiO₂ and ZnO, 2.5 eV. Three changes of channel on silica were 0.95 eV off, against 0.57. Six conduction edges by internal photoemission were from 0.4 eV too low to 1.4 eV too high. These figures are from before hydrogen was tethered to the anions in the melt. The channel's gap, which the barrier for electrons subtracts, is unchecked, as are the density, the permittivity and the bonds.", "properties": {}}, "caveats": ["The barriers rest on the dipoles of the film's faces, which the potential and the assumed amount of hydrogen set, and the standard errors leave that out. The potential feels no long-range field, and nothing keeps a film unpolarised. So a stack's barriers are for the film's middle, between faces whose own can differ by 2 eV. An insulator that is grown on a sheet may meet it quite differently, and its screening of the sheet's gap isn't included.", "A stack has a gap if r²SCAN gives it over 0.3 eV at its one k-point. The others are averaged in, and the mean is unsound if they are the majority.", "By our own rule, a cell is partly crystallised if its cations' strongest Bragg peak is over half a perfect crystal's. Glassy ones have 0.15 to 0.4 of it, and some lie between.", "The hybrid's gaps of these glasses can miss those of real films by about 2 eV either way. Silica's is 9.9 eV against a measured 8.9 (Afanas'ev and Stesmans, 2000).", "The quick quench leaves defects in some films, such as molecules of water, or silicon with under four anions."], "against_photoemission": "This very pair wasn't compared. In the check's SiO₂ on multilayer MoTe₂, the insulator's conduction edge over the channel's valence edge is 0.28 eV below one group's measured value. Nitrogen moves the valence edge, and this design may miss by another amount.", "this_stack": {"electron_barrier_ev": 1.498, "hole_barrier_ev": 5.293, "r2scan_gap_at_one_k_point_ev": 1.527}, "mean_of_all_stacks": {"electron_barrier_ev": 2.144, "hole_barrier_ev": 4.65, "percent_with_a_gap": 75.0}, "partly_crystallised": false, "strongest_bragg_peak_of_the_cations": 0.177, "closest_pair_across_without_hydrogen": {"atoms": "Te–O", "angstrom": 3.16}, "hydrogens_on_no_anion": 0, "oxygens_with_two_or_more_hydrogens": 1, "silicons_with_under_four_anions": 0, "quench_ps": 13.8, "structure_from_learned_potential": {"lattice_angstrom": [[12.271, 0.0, 0.0], [-6.135, 10.627, 0.0], [0.0, 0.0, 27.9]], "sites_fractional": [["Mo", 0.1544, 0.6504, 0.0686], ["Te", 0.82, 0.317, 0.0043], ["Te", 0.8213, 0.3171, 0.1336], ["Mo", 0.3214, 0.9838, 0.069], ["Te", 0.9875, 0.65, 0.0044], ["Te", 0.9884, 0.6503, 0.1333], ["Mo", 0.1552, 0.1507, 0.0695], ["Te", 0.8221, 0.8181, 0.0047], ["Te", 0.819, 0.8138, 0.1314], ["Mo", 0.3214, 0.4833, 0.0683], ["Te", 0.9881, 0.1491, 0.0057], ["Te", 0.9878, 0.1522, 0.133], ["Mo", 0.4882, 0.8174, 0.0685], ["Te", 0.1545, 0.4836, 0.0041], ["Te", 0.1534, 0.4821, 0.1321], ["Mo", 0.488, 0.3169, 0.0693], ["Te", 0.1555, 0.9845, 0.0045], ["Te", 0.1548, 0.9836, 0.1336], ["Mo", 0.6526, 0.6481, 0.068], ["Te", 0.3215, 0.3157, 0.0045], ["Te", 0.3214, 0.318, 0.1336], ["Mo", 0.8206, 0.9843, 0.0692], ["Te", 0.4876, 0.65, 0.0036], ["Te", 0.4871, 0.6504, 0.1323], ["Mo", 0.6547, 0.1506, 0.069], ["Te", 0.3209, 0.8172, 0.0044], ["Te", 0.3212, 0.8164, 0.133], ["Mo", 0.8209, 0.4837, 0.0691], ["Te", 0.4877, 0.1504, 0.0046], ["Te", 0.4882, 0.15, 0.1336], ["Mo", 0.9895, 0.8173, 0.0687], ["Te", 0.6539, 0.4815, 0.0044], ["Te", 0.6544, 0.4839, 0.1335], ["Mo", 0.9867, 0.3169, 0.0684], ["Te", 0.6551, 0.9844, 0.0041], ["Te", 0.6543, 0.9839, 0.1335], ["O", 0.9131, 0.7418, 0.7335], ["O", 0.8336, 0.0738, 0.2771], ["O", 0.1649, 0.9517, 0.546], ["O", 0.8834, 0.2479, 0.3454], ["O", 0.0144, 0.4757, 0.5409], ["O", 0.7922, 0.5895, 0.6638], ["O", 0.4216, 0.5946, 0.4427], ["Si", 0.8561, 0.7322, 0.3027], ["Si", 0.0019, 0.6013, 0.5459], ["O", 0.1497, 0.7246, 0.551], ["O", 0.2632, 0.5947, 0.2339], ["O", 0.3513, 0.6215, 0.31], ["Si", 0.4627, 0.9404, 0.4675], ["N", 0.4955, 0.2022, 0.5474], ["O", 0.4316, 0.147, 0.7476], ["O", 0.6588, 0.4609, 0.5128], ["O", 0.9133, 0.5976, 0.5888], ["O", 0.1909, 0.1377, 0.6044], ["Si", 0.4162, 0.2694, 0.7481], ["Si", 0.685, 0.8969, 0.6322], ["O", 0.0194, 0.189, 0.6189], ["O", 0.8618, 0.257, 0.7549], ["Si", 0.2372, 0.6397, 0.2871], ["O", 0.5791, 0.0946, 0.6096], ["N", 0.3682, 0.7827, 0.4818], ["O", 0.6801, 0.2937, 0.3651], ["O", 0.9637, 0.9895, 0.224], ["Si", 0.3433, 0.5342, 0.2628], ["O", 0.7546, 0.8796, 0.679], ["O", 0.8807, 0.4469, 0.2577], ["O", 0.2206, 0.7639, 0.2885], ["Si", 0.9534, 0.5398, 0.7717], ["N", 0.4215, 0.1562, 0.3645], ["Si", 0.6243, 0.3469, 0.4074], ["N", 0.0427, 0.1836, 0.4358], ["Ga", 0.2662, 0.0781, 0.3351], ["O", 0.3244, 0.0798, 0.8461], ["Si", 0.7641, 0.1381, 0.7244], ["Si", 0.682, 0.9829, 0.397], ["O", 0.8562, 0.903, 0.7658], ["O", 0.2593, 0.8546, 0.8162], ["O", 0.4407, 0.5037, 0.6341], ["Si", 0.2653, 0.8673, 0.6761], ["Si", 0.2488, 0.627, 0.6459], ["O", 0.8242, 0.1481, 0.6731], ["O", 0.4291, 0.5184, 0.7316], ["O", 0.6882, 0.6491, 0.9008], ["N", 0.7684, 0.4522, 0.429], ["Si", 0.9023, 0.1236, 0.4667], ["O", 0.2471, 0.6366, 0.3994], ["O", 0.4378, 0.3271, 0.694], ["O", 0.1618, 0.3414, 0.35], ["O", 0.697, 0.4825, 0.8442], ["Si", 0.1699, 0.2516, 0.6223], ["Si", 0.5894, 0.5671, 0.2883], ["O", 0.9741, 0.2414, 0.8335], ["O", 0.2503, 0.5418, 0.6902], ["Si", 0.7346, 0.7862, 0.3505], ["N", 0.3234, 0.6248, 0.5945], ["Si", 0.6184, 0.3397, 0.5489], ["O", 0.0253, 0.363, 0.6749], ["Si", 0.9953, 0.4765, 0.6699], ["O", 0.8347, 0.7294, 0.8244], ["Ga", 0.2084, 0.1037, 0.8161], ["O", 0.8541, 0.4197, 0.6522], ["O", 0.7369, 0.0129, 0.7525], ["O", 0.5528, 0.9357, 0.4261], ["O", 0.2461, 0.5457, 0.4919], ["Si", 0.3883, 0.4247, 0.684], ["O", 0.1132, 0.5379, 0.3169], ["O", 0.5334, 0.4185, 0.3], ["O", 0.7115, 0.8666, 0.3902], ["Si", 0.3605, 0.5069, 0.5877], ["Si", 0.3742, 0.9818, 0.8397], ["O", 0.7961, 0.0985, 0.426], ["Si", 0.212, 0.8733, 0.5755], ["Si", 0.7876, 0.4823, 0.4862], ["O", 0.4105, 0.9523, 0.8923], ["O", 0.2333, 0.3689, 0.5848], ["O", 0.9799, 0.7234, 0.2895], ["O", 0.9121, 0.2423, 0.4988], ["O", 0.737, 0.626, 0.2694], ["Si", 0.8031, 0.5017, 0.6246], ["Si", 0.9831, 0.327, 0.7892], ["Si", 0.349, 0.4898, 0.4853], ["Si", 0.1529, 0.3939, 0.7037], ["O", 0.7852, 0.0277, 0.6001], ["Si", 0.9184, 0.821, 0.7811], ["O", 0.8096, 0.7054, 0.3595], ["O", 0.2827, 0.347, 0.4696], ["O", 0.4262, 0.5224, 0.5355], ["Si", 0.3267, 0.654, 0.4467], ["N", 0.7998, 0.499, 0.7585], ["Si", 0.1067, 0.5697, 0.3747], ["Si", 0.1119, 0.775, 0.3205], ["Si", 0.6716, 0.4023, 0.7945], ["O", 0.1747, 0.8582, 0.6317], ["O", 0.3989, 0.9944, 0.6736], ["Si", 0.1785, 0.1973, 0.4618], ["Si", 0.8958, 0.3315, 0.5357], ["O", 0.5451, 0.0199, 0.5141], ["O", 0.0638, 0.1354, 0.2944], ["O", 0.3615, 0.9336, 0.5697], ["Si", 0.017, 0.1659, 0.8694], ["Si", 0.9273, 0.0177, 0.2774], ["O", 0.5982, 0.7668, 0.7514], ["O", 0.3788, 0.0002, 0.4462], ["O", 0.8667, 0.2678, 0.5879], ["N", 0.62, 0.1209, 0.7138], ["Ga", 0.0275, 0.2935, 0.3878], ["O", 0.6667, 0.6094, 0.7289], ["O", 0.2468, 0.3832, 0.2634], ["O", 0.8436, 0.995, 0.4966], ["O", 0.9724, 0.447, 0.8076], ["O", 0.4855, 0.5658, 0.2495], ["O", 0.5807, 0.6054, 0.8146], ["Si", 0.7339, 0.8862, 0.7364], ["O", 0.079, 0.6877, 0.3683], ["Si", 0.3966, 0.1341, 0.4257], ["Ga", 0.2999, 0.6931, 0.5384], ["O", 0.1134, 0.3691, 0.7597], ["O", 0.0743, 0.9034, 0.7921], ["O", 0.3067, 0.7635, 0.6687], ["Si", 0.5599, 0.62, 0.7578], ["Si", 0.7927, 0.6062, 0.7203], ["O", 0.7781, 0.3579, 0.522], ["O", 0.039, 0.6778, 0.7946], ["Si", 0.1451, 0.8182, 0.7805], ["O", 0.6527, 0.2615, 0.7956], ["N", 0.2253, 0.3213, 0.6782], ["O", 0.5312, 0.397, 0.3868], ["N", 0.8487, 0.8715, 0.3046], ["Si", 0.4501, 0.3081, 0.3412], ["O", 0.1541, 0.9183, 0.331], ["O", 0.9255, 0.6036, 0.4987], ["O", 0.6735, 0.8067, 0.5878], ["O", 0.6716, 0.405, 0.6008], ["O", 0.8885, 0.0633, 0.8971], ["O", 0.0733, 0.0873, 0.8452], ["Si", 0.5435, 0.0324, 0.6626], ["Si", 0.5509, 0.1362, 0.765], ["O", 0.495, 0.0232, 0.8041], ["N", 0.2993, 0.2377, 0.3187], ["Ga", 0.8172, 0.9246, 0.5543], ["Si", 0.1083, 0.0426, 0.5599], ["Si", 0.1872, 0.2742, 0.3062], ["O", 0.1281, 0.1301, 0.5138], ["O", 0.6702, 0.0298, 0.3445], ["O", 0.5361, 0.3799, 0.7769], ["N", 0.0077, 0.4379, 0.4043], ["O", 0.602, 0.6721, 0.3281], ["O", 0.1004, 0.5772, 0.6337], ["Si", 0.6997, 0.6173, 0.8455], ["Si", 0.497, 0.0721, 0.5597], ["Ga", 0.8414, 0.374, 0.3869], ["O", 0.1258, 0.2704, 0.9047], ["O", 0.1912, 0.8471, 0.7257], ["Si", 0.8816, 0.1693, 0.6207], ["O", 0.0192, 0.5476, 0.7206], ["O", 0.532, 0.2423, 0.4471], ["O", 0.281, 0.2266, 0.7719], ["O", 0.9655, 0.9478, 0.5748], ["O", 0.2655, 0.1412, 0.4381], ["O", 0.5734, 0.9155, 0.6553], ["Si", 0.7753, 0.1415, 0.3105], ["O", 0.7112, 0.1944, 0.2742], ["H", 0.9563, 0.4702, 0.2761], ["H", 0.7559, 0.2852, 0.2696], ["H", 0.8978, 0.9131, 0.2098], ["H", 0.8668, 0.5173, 0.2604], ["H", 0.4577, 0.909, 0.8923], ["H", 0.1214, 0.3451, 0.9111], ["H", 0.7327, 0.7367, 0.9096], ["H", 0.8209, 0.0814, 0.8956]]}, "structure_after_r2scan": {"lattice_angstrom": [[12.271, 0.0, 0.0], [-6.135, 10.627, 0.0], [0.0, 0.0, 27.9]], "sites_fractional": [["Mo", 0.1221, 0.6364, 0.0714], ["Te", 0.7877, 0.3048, 0.0073], ["Te", 0.7885, 0.3049, 0.1363], ["Mo", 0.2897, 0.9713, 0.071], ["Te", 0.9555, 0.6378, 0.0073], ["Te", 0.9566, 0.6376, 0.1364], ["Mo", 0.1223, 0.1364, 0.0723], ["Te", 0.7895, 0.8052, 0.009], ["Te", 0.7876, 0.8018, 0.1349], ["Mo", 0.2874, 0.4701, 0.0717], ["Te", 0.9542, 0.1367, 0.0091], ["Te", 0.9558, 0.1409, 0.1363], ["Mo", 0.4566, 0.805, 0.0714], ["Te", 0.1221, 0.4703, 0.0067], ["Te", 0.1203, 0.4696, 0.1361], ["Mo", 0.4574, 0.3047, 0.0725], ["Te", 0.1231, 0.972, 0.0067], ["Te", 0.1261, 0.9714, 0.1362], ["Mo", 0.6204, 0.6338, 0.0716], ["Te", 0.2901, 0.3032, 0.0082], ["Te", 0.2889, 0.304, 0.1366], ["Mo", 0.7871, 0.9718, 0.0728], ["Te", 0.4551, 0.6364, 0.0071], ["Te", 0.4549, 0.6373, 0.1352], ["Mo", 0.6219, 0.1369, 0.072], ["Te", 0.289, 0.8036, 0.007], ["Te", 0.289, 0.8042, 0.1357], ["Mo", 0.7878, 0.4718, 0.0719], ["Te", 0.4568, 0.1389, 0.0072], ["Te", 0.4554, 0.1365, 0.1365], ["Mo", 0.9591, 0.8056, 0.0719], ["Te", 0.6213, 0.4692, 0.0069], ["Te", 0.6222, 0.4705, 0.1373], ["Mo", 0.955, 0.3059, 0.0714], ["Te", 0.6229, 0.9717, 0.0072], ["Te", 0.6208, 0.9708, 0.1373], ["O", 0.9182, 0.7463, 0.7314], ["O", 0.8396, 0.0713, 0.2749], ["O", 0.1709, 0.9549, 0.5451], ["O", 0.8878, 0.2459, 0.343], ["O", 0.0203, 0.4783, 0.5396], ["O", 0.7978, 0.5941, 0.6615], ["O", 0.428, 0.5971, 0.4419], ["Si", 0.8665, 0.7356, 0.3032], ["Si", 0.0093, 0.605, 0.5437], ["O", 0.1569, 0.7286, 0.5494], ["O", 0.2748, 0.601, 0.2341], ["O", 0.3629, 0.6281, 0.3104], ["Si", 0.4708, 0.9436, 0.4667], ["N", 0.5059, 0.2074, 0.5455], ["O", 0.438, 0.1511, 0.7453], ["O", 0.669, 0.4652, 0.5094], ["O", 0.9223, 0.6044, 0.5867], ["O", 0.1967, 0.1413, 0.6036], ["Si", 0.4227, 0.2734, 0.7463], ["Si", 0.6915, 0.9004, 0.6312], ["O", 0.026, 0.1952, 0.6165], ["O", 0.8683, 0.2581, 0.7543], ["Si", 0.2491, 0.6461, 0.2869], ["O", 0.5867, 0.0987, 0.6083], ["N", 0.3756, 0.786, 0.4811], ["O", 0.6817, 0.2949, 0.3614], ["O", 0.9703, 0.9825, 0.2245], ["Si", 0.3549, 0.5408, 0.263], ["O", 0.7601, 0.8821, 0.6779], ["O", 0.873, 0.4418, 0.286], ["O", 0.2313, 0.7693, 0.2898], ["Si", 0.9597, 0.5447, 0.7697], ["N", 0.4267, 0.1585, 0.364], ["Si", 0.632, 0.3491, 0.4053], ["N", 0.0506, 0.1863, 0.4348], ["Ga", 0.2717, 0.0805, 0.3345], ["O", 0.3313, 0.0869, 0.8428], ["Si", 0.7704, 0.1413, 0.7232], ["Si", 0.6904, 0.9822, 0.3969], ["O", 0.8604, 0.9052, 0.7646], ["O", 0.265, 0.86, 0.8155], ["O", 0.447, 0.5078, 0.6334], ["Si", 0.2719, 0.8711, 0.6752], ["Si", 0.2562, 0.6309, 0.6452], ["O", 0.8307, 0.1517, 0.6717], ["O", 0.4339, 0.5206, 0.7311], ["O", 0.6931, 0.6509, 0.8997], ["N", 0.7777, 0.4545, 0.4251], ["Si", 0.9107, 0.1263, 0.4655], ["O", 0.2522, 0.6375, 0.3993], ["O", 0.4437, 0.3309, 0.6922], ["O", 0.1695, 0.341, 0.35], ["O", 0.7044, 0.4859, 0.8422], ["Si", 0.1762, 0.256, 0.6212], ["Si", 0.5998, 0.5708, 0.2887], ["O", 0.9813, 0.2499, 0.8346], ["O", 0.2554, 0.5445, 0.6894], ["Si", 0.7452, 0.7882, 0.3515], ["N", 0.3318, 0.6296, 0.594], ["Si", 0.6307, 0.3442, 0.5455], ["O", 0.0303, 0.3666, 0.6739], ["Si", 0.0025, 0.4814, 0.6682], ["O", 0.8416, 0.7309, 0.8226], ["Ga", 0.2142, 0.111, 0.8148], ["O", 0.862, 0.4257, 0.6498], ["O", 0.7407, 0.0148, 0.7506], ["O", 0.5606, 0.9371, 0.4255], ["O", 0.2536, 0.5493, 0.4917], ["Si", 0.3938, 0.4283, 0.6832], ["O", 0.1249, 0.5414, 0.316], ["O", 0.5427, 0.4217, 0.3004], ["O", 0.7207, 0.8661, 0.3922], ["Si", 0.3682, 0.5115, 0.5868], ["Si", 0.3805, 0.9878, 0.8387], ["O", 0.8035, 0.1, 0.4252], ["Si", 0.2194, 0.8772, 0.5742], ["Si", 0.7967, 0.4861, 0.4819], ["O", 0.4163, 0.9625, 0.8916], ["O", 0.2411, 0.3734, 0.5836], ["O", 0.9902, 0.728, 0.2892], ["O", 0.9206, 0.2455, 0.4975], ["O", 0.7473, 0.629, 0.2702], ["Si", 0.8112, 0.5079, 0.6223], ["Si", 0.9884, 0.3302, 0.7892], ["Si", 0.3561, 0.493, 0.4847], ["Si", 0.1576, 0.3967, 0.703], ["O", 0.7927, 0.0307, 0.5992], ["Si", 0.9239, 0.824, 0.7796], ["O", 0.82, 0.7072, 0.3602], ["O", 0.2896, 0.3502, 0.4695], ["O", 0.4346, 0.5275, 0.5347], ["Si", 0.3335, 0.657, 0.446], ["N", 0.806, 0.5032, 0.7562], ["Si", 0.1128, 0.5703, 0.3736], ["Si", 0.1205, 0.7783, 0.3209], ["Si", 0.6784, 0.4066, 0.7926], ["O", 0.1821, 0.8612, 0.6304], ["O", 0.4057, 0.9979, 0.672], ["Si", 0.1862, 0.2003, 0.4609], ["Si", 0.9024, 0.334, 0.5339], ["O", 0.5535, 0.0223, 0.5134], ["O", 0.071, 0.1391, 0.2926], ["O", 0.3689, 0.9386, 0.5683], ["Si", 0.0153, 0.1635, 0.8689], ["Si", 0.9353, 0.0176, 0.2764], ["O", 0.6026, 0.7686, 0.7501], ["O", 0.3868, 0.0033, 0.4458], ["O", 0.8699, 0.2696, 0.586], ["N", 0.6268, 0.1254, 0.7123], ["Ga", 0.0325, 0.295, 0.3859], ["O", 0.671, 0.6118, 0.7268], ["O", 0.2572, 0.3902, 0.264], ["O", 0.8525, 0.9987, 0.4962], ["O", 0.9772, 0.4513, 0.8055], ["O", 0.4968, 0.571, 0.2504], ["O", 0.5878, 0.6081, 0.8135], ["Si", 0.7383, 0.888, 0.7354], ["O", 0.0846, 0.6878, 0.3679], ["Si", 0.4054, 0.1373, 0.4249], ["Ga", 0.3085, 0.6971, 0.5376], ["O", 0.1181, 0.372, 0.7588], ["O", 0.079, 0.9071, 0.7904], ["O", 0.3126, 0.7666, 0.6686], ["Si", 0.5657, 0.6222, 0.7571], ["Si", 0.7981, 0.6105, 0.7182], ["O", 0.7847, 0.3602, 0.5192], ["O", 0.0457, 0.6825, 0.7926], ["Si", 0.1514, 0.8237, 0.7796], ["O", 0.659, 0.2656, 0.7937], ["N", 0.2306, 0.3252, 0.677], ["O", 0.5351, 0.3978, 0.3872], ["N", 0.8597, 0.8752, 0.3066], ["Si", 0.4569, 0.3104, 0.3407], ["O", 0.1608, 0.9203, 0.3336], ["O", 0.9339, 0.6065, 0.4962], ["O", 0.6791, 0.8097, 0.5868], ["O", 0.6817, 0.4116, 0.5974], ["O", 0.8847, 0.049, 0.8903], ["O", 0.0766, 0.0947, 0.8405], ["Si", 0.5503, 0.0367, 0.6613], ["Si", 0.5566, 0.1403, 0.7635], ["O", 0.4998, 0.0271, 0.8023], ["N", 0.307, 0.2398, 0.3174], ["Ga", 0.8233, 0.9264, 0.5534], ["Si", 0.1147, 0.0463, 0.5591], ["Si", 0.1952, 0.2773, 0.3049], ["O", 0.135, 0.1337, 0.513], ["O", 0.6786, 0.0247, 0.3437], ["O", 0.5429, 0.384, 0.7748], ["N", 0.01, 0.4372, 0.4011], ["O", 0.612, 0.6741, 0.3295], ["O", 0.1083, 0.5809, 0.6318], ["Si", 0.7069, 0.6207, 0.845], ["Si", 0.5055, 0.0767, 0.5582], ["Ga", 0.8478, 0.3785, 0.3774], ["O", 0.1164, 0.2584, 0.9081], ["O", 0.1987, 0.8539, 0.7248], ["Si", 0.8874, 0.1733, 0.6193], ["O", 0.0263, 0.5536, 0.7185], ["O", 0.5428, 0.2442, 0.4456], ["O", 0.288, 0.2323, 0.7698], ["O", 0.9721, 0.9518, 0.5744], ["O", 0.275, 0.1455, 0.4383], ["O", 0.5798, 0.9194, 0.654], ["Si", 0.7803, 0.1363, 0.3087], ["O", 0.7117, 0.1863, 0.2732], ["H", 0.9615, 0.4656, 0.2841], ["H", 0.745, 0.2764, 0.2744], ["H", 0.903, 0.9067, 0.2102], ["H", 0.8665, 0.5083, 0.27], ["H", 0.4707, 0.9278, 0.8948], ["H", 0.1139, 0.3325, 0.9175], ["H", 0.7466, 0.7332, 0.9132], ["H", 0.8362, 0.0701, 0.9114]]}, "definitions": "The barrier for holes is the channel's valence edge less the insulator's, and that for electrons is the insulator's conduction edge less the channel's. By our own rule, the glass's valence edge passes over one filled level for every 20 anions, which in oxides usually puts it 0.2 to 0.7 eV under the highest, and with nitrogen can put it further. Its conduction edge passes over up to as many empty levels that are spread over fewer than ten atoms.", "run_times": ["r²SCAN and HSE06 on the channel in our DFT code, 2 runs (3 to 12 atoms): 17 to 235 s each on 16 vCPUs (AMD EPYC, Intel Xeon).", "melt, quench and vibrations of the glass with PET-MAD, 6 runs (117 atoms): 2,548 to 3,934 s each on 4 vCPUs (AMD EPYC).", "r²SCAN relaxation of the glass in our DFT code, 6 runs (117 atoms): 154 to 211 s each on 16 vCPUs (AMD EPYC).", "levels of the glass in our DFT code, once with HSE06 and twice with dielectric-dependent PBE0, 6 runs (117 atoms): 202 to 371 s each on 16 vCPUs (AMD EPYC).", "melt and quench of the film with PET-MAD, 16 runs (174 atoms): 1,606 to 3,369 s each on 4 vCPUs (AMD EPYC, Intel Xeon).", "relaxation of the sheet on the film with PET-MAD and D3, 16 runs (210 atoms): 471 to 1,171 s each on 4 vCPUs (AMD EPYC, Intel Xeon).", "r²SCAN+rVV10 relaxation of the stack in our DFT code, 16 runs (210 atoms): 83 to 332 s each on 16 vCPUs (AMD EPYC)."]}